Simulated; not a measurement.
{"formula": "YNiGe3", "space_group": "Cmmm", "property": "sound speeds, the Debye temperature, and rough estimates of the thermal conductivity", "method": {"name": "Christoffel's equation for sound, starting from the crystal as relaxed in r²SCAN+D4", "program": "dft", "run_in": "r²SCAN+D4", "by_quantity": ["Debye temperature, longitudinal speed of sound, transverse speed of sound: r²SCAN+D4, from the elastic constants"], "in_general": "The elastic constants, from strained cells in the ground state's own method, give the speeds and the Debye temperature. Cahill's model gives the conductivity of a glass, and Slack's formula a rough one for the crystal, with no scattering calculated and the anharmonicity guessed from Poisson's ratio. In our test on 51 measured crystals, with r²SCAN's elastic constants, Slack's was typically off by a factor of 2.6, either way. The ground state's own program gives the stresses. Our own scripts fit the elastic constants to them, and apply the published formulas."}, "caution": "Some of these results are doubtful; see the notes after them.", "values": {"longitudinal_sound_speed_of_a_polycrystal_in_km/s": 5.44, "shear_sound_speed_of_a_polycrystal_in_km/s": 3.2, "Debye_mean_of_the_sound_speeds_in_km/s": 3.53, "highest_sound_speed_in_any_direction_in_km/s": 6.25, "lowest_sound_speed_in_any_direction_in_km/s": 2.88, "acoustic_impedance_of_a_polycrystal_in_MRayl": 37.3, "Debye_temperature_from_the_elastic_constants_in_K": 403, "least_lattice_thermal_conductivity_at_300_K_by_Cahill's_model_in_W/(m_K)": 0.87, "lattice_thermal_conductivity_at_300_K_by_Slack's_formula_in_W/(m_K)": null}, "structure": {"cell": {"a": 4.059, "b": 21.435, "c": 4.066}, "sites": [["Y", "4i", 0, 0.1685, 0], ["Ni", "4j", 0, 0.3899, 0.5], ["Ge", "4i", 0, 0.4429, 0], ["Ge", "4j", 0, 0.0573, 0.5], ["Ge", "4j", 0, 0.2837, 0.5]], "relaxed_in": "r²SCAN+D4", "starting_structure": "a calculated one from the Materials Project"}, "notes_on_the_results": {"notes": ["Sound, from the elastic constants by the DFT code's r²SCAN+D4: in a polycrystal 5.44 km/s lengthwise and 3.20 in shear, from a bulk modulus of 109 GPa, a shear modulus of 70.2 GPa and a density of 6.86 g/cm³. Its acoustic impedance is 37.3 MRayl.", "The three waves' speeds in km/s are 5.39, 3.35 and 2.99 along a; 6.25, 3.35 and 2.88 along b; 5.23, 2.99 and 2.88 along c. Over all directions they range from 2.88 to 6.25.", "Debye temperature: 403 K, from a mean speed of 3.53 km/s, which is over the single crystal's directions and weights the slowest waves most.", "Cahill's model gives 0.87 W/(m K) at 300 K for the conductivity that its lattice would have as a glass, which is roughly the least that it could have.", "In r²SCAN+D4 it is a metal, whose electrons carry and scatter heat, so Slack's estimate is left out.", "A strain moves atoms by up to 0.10 Å, so a constant may depend on the strain's size.", "A scan of these strained cells with the program dftd4 found no sharp step in D4."]}, "run_times": {"this_calculation": ["r²SCAN+D4 relaxation in a fixed cell for the elastic constants, 7 runs (10 atoms, 16×16×16 k-mesh): from 4.0 min (4 steps) to 17 min (8 steps) on 16 vCPUs, summing to 61 min.", "r²SCAN+D4 single point for the elastic constants (10 atoms, 16×16×16 k-mesh): 35 s on 16 vCPUs (AMD EPYC).", "dftd4, D4 dispersion coefficients under strain (10 atoms): 1 s on 4 vCPUs (Intel Xeon).", "Together these used 16 vCPU-hours."]}}